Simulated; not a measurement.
{"reaction": "[Rh(NH₃)₄(H₂O)₂]³⁺ + NH₃ ⇌ [Rh(NH₃)₅(H₂O)]³⁺ + H₂O", "what": "Binding of NH₃, to give Rh(III) with 5 × ammonia, at a net charge of +3", "ligand": {"name": "ammonia", "as_a_neutral_molecule": "NH₃", "SMILES_without_its_movable_protons,_and_with_its_donors_numbered": "[NH3:1]"}, "about": "An equilibrium in water at 25 °C and infinite dilution, of the sort that decides what wet etches, cleans and polishes dissolve and keep in solution. A complex here has one central atom, and is given in its lowest form found, with whatever number of bound waters that has. Ions and ligands are crossed to fill series, so many of these species would really precipitate, polymerise or react further, or form too slowly to be seen, and none of that is considered.", "series": ["Binding of NH₃, to give M(III) with 5 × ammonia, at a net charge of +3", "Binding of L, with a charge of 0, to give Rh(III) with 5 × L, at a net charge of +3", "Binding of NH₃, to give Rh(III) with n × ammonia, at a net charge of +3"], "method": {"solvent": "There are two models of the water, both inside a continuum. The fuller one gives each solute 12 explicit outer waters, beyond any that are bound to its centre. The other has no outer waters. The continuum has no hydrogen bonds, and hydrates small or highly charged ions too weakly, so without outer waters a reaction that neutralises charge is often too favourable by many powers of ten.", "structures": "The learned potential OrbMol-v2, with a cheap continuum and corrections from DFT, searched the number of bound waters, the donors, the protons' places, the shape and the conformation. The lowest forms were then relaxed in B3LYP-D4 by PySCF, in C-PCM water with SMD's radii, with def2-SVP on H to F, def2-TZVP on heavier atoms (less the main groups' f functions), and diffuse functions on N, chalcogens and halogens. They were ranked by their free energy in ωB97M-V, the main method, less 8 kJ/mol for each bound water, which is our estimate of its gain from outer waters. The lowest was given outer waters, as were any close second and any likely form with one or two more bound waters, which may last only among outer ones. The lowest of those was then taken, by that method and the potential's vibrations, or by DFT's own where those were in doubt. It's used in every method. The model with no outer waters uses the form from which that cluster was begun, which needn't be its own lowest. Except under its clusters, a species is described below as it is with no outer waters.", "outer_waters": "The learned potential searched about 250 arrangements of the outer waters on that form, and B3LYP-D4 relaxed the whole of the likeliest cluster in which the solute keeps its protons and ligands. Its vibrations are from one-sided differences of DFT's forces, less the potential's estimate of their anharmonic error. A solute X has the chemical potential of X(H₂O)₁₂, less that of (H₂O)₁₂ at a twelfth of the liquid's concentration. One minimum so stands for the liquid's many arrangements. Bound waters may come off as it relaxes, which leaves more than 12 outer ones, and those further ones are subtracted at water's own chemical potential. The solute's conformation isn't searched again among the waters, so it may keep an inner hydrogen bond that they would really open. A free ligand, or an ion with only water's ligands, usually has the mean of two or three independent searches. Any CCSD(T) value with outer waters is ωB97M-V's, plus what CCSD(T) changes in the reaction without them, in which each proton is for this counted as H₃O⁺ less H₂O. There is none if a species has another form among the waters.", "free_energies": "All methods share the terms for nuclear motion: a rigid rotor with B3LYP-D4's unscaled harmonic vibrations, from differences of its forces, with Grimme's free-rotor entropy for modes under about 100 cm⁻¹. Small imaginary wavenumbers, which waters' nearly free turns often give, count as real. The terms include the spin's multiplicity and the symmetry number, which for a complex and its clusters is that of its donors on the nearest ideal polyhedron, halved if it's chiral and its ligand isn't. A linear complex has the whole molecule's, if that is larger. Other forms, conformers and orbital degeneracy aren't counted. Solutes are at 1 mol/L, and water is the pure liquid.", "energies": "Final energies are single points by PySCF, in the def2-TZVPD basis with density fitting, in SMD's continuum of water at 25 °C, with SMD18's radii for Br and I and at least 2 Å for each metal. Elements past Kr have def2's scalar-relativistic core potentials, and there is no other relativity, no spin–orbit coupling and no counterpoise correction. The second continuum is C-PCM, with 1.2 times the van der Waals radii (1.32 Å for H, and at least 2.4 Å for metals) and no surface tensions. The values in a vacuum are on the same structures. There most ions with two or more negative charges don't bind their last electrons, which only the basis holds in. CCSD(T) is a composite estimate of its basis limit in a vacuum, with ωB97M-V's solvation energy added: Hartree–Fock in quadruple zeta, MP2's correlation extrapolated from triple and quadruple zeta (both by PySCF), and Psi4's DLPNO-CCSD(T) less its local MP2 in triple zeta, with its normal cut-offs, but for a tight one on pairs and looser ones on triples. The bases are jun-cc-pV(n+d)Z for H, B to F and Al to Cl, cc-pwCVnZ for the d block, and aug-cc-pwCVnZ less its highest diffuse shell for the heavier p block, with core potentials from Cu on. The d block's outer cores and the heavier p block's d shells are correlated, and other cores are frozen. On 14 small reactions of ours, the local approximation was 0.014 eV (0.6% of their mean size) from canonical CCSD(T) on average, and at most 0.04 eV (3%), and bound every complex a little too weakly.", "water": "With outer waters, a water molecule's chemical potential is the step from (H₂O)₁₂ to (H₂O)₁₃, by the means of about 16 searches of each. Without them, it's that of one molecule in the continuum, at 55.34 mol/L.", "properties": "Charges, spins and Wiberg's bond orders are of ωB97M-V's orbitals in SMD, in intrinsic atomic orbitals that are built on the free atoms' Hartree–Fock orbitals. The frontier levels are that calculation's too, where the lowest empty one is often a diffuse state, and the dipole is about the centre of mass.", "tests": "Of 464 species that were searched again with twice the starts, 13 came out over 14 kJ/mol lower with outer waters, which is 2.5 powers of ten in a constant, and 13 as much higher. The largest fall was 25 kJ/mol. Of 925 searches of outer waters on ions that had several, 1 ended over 25 kJ/mol above their middle one, or the lower of two. Such a stray is left out, but wouldn't be noticed in a complex with a ligand, which nearly always has only one. In 189 reactions with no outer waters, ωB97M-V/def2-QZVPPD was 2.9 kJ/mol from the main method on average (4.2% of their free energies' mean size). In 189 reactions with no outer waters, ωB97M-V by Psi4 was 0.9 kJ/mol from the main method on average (1.3% of their free energies' mean size).", "runs": "The runs below include those on rival forms, whose warnings needn't apply to the forms that are used."}, "results": [{"model": "with 12 outer waters", "equation": "[Rh(NH₃)₄(H₂O)₂]³⁺ + NH₃ ⇌ [Rh(NH₃)₅(H₂O)]³⁺ + H₂O", "known_error": "Against 553 binding constants that were measured, or follow from measured constants, ωB97M-V's values with 12 outer waters were 2.5 powers of ten off on average (50% of their mean size), with a mean error of +1.8. The other methods' average misses were: PBE0-D3(BJ) 3.3, r²SCAN-D4 2.9, CCSD(T) 2.5 (on 131). Between like-charged cases that differ only in the ion or the ligand, the 2741 changes were off by 67% of their measured mean size, and 92% of the 1754 of a power of ten or more had the right sign. Within one oxidation state, the 2708 changes were off by 67% of their measured mean size, and 92% of the 1736 of a power of ten or more had the right sign. The check of ωB97M-V, whose marks were 2 powers of ten, 50% and 85%, was missed. For the 270 with a ligand that we class, like this one, as binding by one donor, the mean error was +0.3, with a standard deviation of 1.9. For the 23 with this ligand, the mean error was +1.3, with a standard deviation of 1.1. Too few have this case's charges or this ion to give an error for those.", "scatter": "Independent searches of one solute's outer waters scatter by about 6 kJ/mol, which here is a standard deviation of about 1.5 in the value.", "log₁₀ K of binding": {"ωB97M-V": 8.7, "PBE0-D3(BJ)": 9.2, "r²SCAN-D4": 8.3, "CCSD(T)": 9.5}, "agreement": "The 4 methods agree in sign, and span 1.2, or 14% of ωB97M-V's value. They share the structures and the model of the water, whose errors aren't in that spread."}, {"model": "with no outer waters", "equation": "[Rh(NH₃)₄(H₂O)₂]³⁺ + NH₃ ⇌ [Rh(NH₃)₅(H₂O)]³⁺ + H₂O", "known_error": "Against 553 binding constants that were measured, or follow from measured constants, ωB97M-V's values with no outer waters were 9.3 powers of ten off on average (185% of their mean size), with a mean error of +9.3. The other methods' average misses were: PBE0-D3(BJ) 10.0, r²SCAN-D4 10.1, LC-ωPBE-D3(BJ) 10.4, CCSD(T) 9.1 (on 188). Between like-charged cases that differ only in the ion or the ligand, the 2741 changes were off by 121% of their measured mean size, and 93% of the 1754 of a power of ten or more had the right sign. Within one oxidation state, the 2708 changes were off by 120% of their measured mean size, and 93% of the 1736 of a power of ten or more had the right sign. The check of ωB97M-V, whose marks were 2 powers of ten, 50% and 85%, was missed. For the 270 with a ligand that we class, like this one, as binding by one donor, the mean error was +6.9, with a standard deviation of 5.1. For the 23 with this ligand, the mean error was +3.0, with a standard deviation of 1.5. Too few have this case's charges or this ion to give an error for those.", "log₁₀ K of binding": {"ωB97M-V": 10.2, "PBE0-D3(BJ)": 11.3, "r²SCAN-D4": 10.5, "LC-ωPBE-D3(BJ)": 11.3, "CCSD(T)": 10.9}, "agreement": "The 5 methods agree in sign, and span 1.1, or 11% of ωB97M-V's value. They share the structures and the model of the water, whose errors aren't in that spread.", "in_another_continuum": {"ωB97M-V in C-PCM": 11.0}}], "free_energy's_parts_kJ_per_mol": {"ωB97M-V energy in a vacuum": -87.9, "ωB97M-V SMD solvation": 16.0, "B3LYP-D4 nuclear motion, with spin and symmetry": 13.7, "total with no outer waters": -58.2, "ωB97M-V change to the model with outer waters": 8.3, "total with 12 outer waters": -49.8}, "species": [{"species": "[Rh(NH₃)₄(H₂O)₂]³⁺", "spin": "singlet", "spins_tried": ["singlet"], "coordination_number": 6, "shape": "octahedral", "opposite_each_other": ["H₂O and NH₃", "H₂O and NH₃", "NH₃ and NH₃"], "bonds_to_the_centre": [{"donor": "NH₃", "B3LYP-D4_lengths_Å": [2.037, 2.037, 2.079, 2.081], "ωB97M-V_bond_orders": [0.51, 0.51, 0.41, 0.41]}, {"donor": "H₂O", "B3LYP-D4_lengths_Å": [2.11, 2.111], "ωB97M-V_bond_orders": [0.27, 0.27]}], "ωB97M-V_charges_e": {"Rh": 1.24, "NH₃, on average": 0.34, "H₂O, on average": 0.2}, "most_positive_proton": {"on": "O", "ωB97M-V_charge_e": 0.447, "B3LYP-D4_bond_length_Å": 0.973}, "ωB97M-V_levels_eV": {"highest filled": -11.325, "lowest empty": 0.175}, "ωB97M-V_dipole_D": 0.65, "ωB97M-V_SMD_solvation_energy_kJ_per_mol": -1867.8, "CCSD_T1_diagnostic": 0.0166, "B3LYP-D4_zero_point_energy_kJ_per_mol": 556.2, "symmetry_number": 2, "searched": {"relaxations by the learned potential": 220, "constitutions ranked by DFT": 3, "forms that DFT began to relax": 9}, "its_clusters_with_outer_waters": [{"hydrogen_bonds_given_to_the_outer_waters": 11, "hydrogen_bonds_taken_from_them": 1, "ωB97M-V_charge_on_them_e": 0.55, "B3LYP-D4_bonds_to_the_centre_Å": {"NH₃": [2.045, 2.046, 2.076, 2.085], "H₂O": [2.103, 2.105]}, "ωB97M-V_chemical_potential_less_that_with_no_outer_waters_kJ_per_mol": -31.0}]}, {"species": "NH₃", "spin": "singlet", "most_positive_proton": {"on": "N", "ωB97M-V_charge_e": 0.304, "B3LYP-D4_bond_length_Å": 1.023}, "ωB97M-V_most_negative_donor's_charge_e": -0.91, "ωB97M-V_levels_eV": {"highest filled": -10.225, "lowest empty": 1.528}, "ωB97M-V_dipole_D": 2.06, "ωB97M-V_SMD_solvation_energy_kJ_per_mol": -13.8, "CCSD_T1_diagnostic": 0.0081, "B3LYP-D4_zero_point_energy_kJ_per_mol": 88.7, "symmetry_number": 3, "searched": {"relaxations by the learned potential": 88, "constitutions ranked by DFT": 1, "forms that DFT began to relax": 1}, "its_clusters_with_outer_waters": [{"hydrogen_bonds_given_to_the_outer_waters": 0, "hydrogen_bonds_taken_from_them": 1, "ωB97M-V_charge_on_them_e": -0.11, "ωB97M-V_chemical_potential_less_that_with_no_outer_waters_kJ_per_mol": 13.4}, {"hydrogen_bonds_given_to_the_outer_waters": 0, "hydrogen_bonds_taken_from_them": 1, "ωB97M-V_charge_on_them_e": -0.12, "ωB97M-V_chemical_potential_less_that_with_no_outer_waters_kJ_per_mol": 7.4}, {"hydrogen_bonds_given_to_the_outer_waters": 1, "hydrogen_bonds_taken_from_them": 1, "ωB97M-V_charge_on_them_e": -0.1, "ωB97M-V_chemical_potential_less_that_with_no_outer_waters_kJ_per_mol": 12.0}]}, {"species": "[Rh(NH₃)₅(H₂O)]³⁺", "spin": "singlet", "spins_tried": ["singlet"], "coordination_number": 6, "shape": "octahedral", "opposite_each_other": ["H₂O and NH₃", "NH₃ and NH₃", "NH₃ and NH₃"], "bonds_to_the_centre": [{"donor": "NH₃", "B3LYP-D4_lengths_Å": [2.041, 2.082, 2.084, 2.084, 2.086], "ωB97M-V_bond_orders": [0.51, 0.41, 0.41, 0.41, 0.41]}, {"donor": "H₂O", "B3LYP-D4_lengths_Å": [2.119], "ωB97M-V_bond_orders": [0.27]}], "ωB97M-V_charges_e": {"Rh": 1.21, "NH₃, on average": 0.32, "H₂O": 0.19}, "most_positive_proton": {"on": "O", "ωB97M-V_charge_e": 0.445, "B3LYP-D4_bond_length_Å": 0.973}, "ωB97M-V_levels_eV": {"highest filled": -11.217, "lowest empty": 0.305}, "ωB97M-V_dipole_D": 2.21, "ωB97M-V_SMD_solvation_energy_kJ_per_mol": -1834.8, "CCSD_T1_diagnostic": 0.0166, "B3LYP-D4_zero_point_energy_kJ_per_mol": 592.0, "symmetry_number": 4, "searched": {"relaxations by the learned potential": 220, "constitutions ranked by DFT": 4, "forms that DFT began to relax": 7}, "B3LYP-D4_harmonic_wavenumbers_cm⁻¹": "30i 42 58 69 88 98 191 208 210 216 224 250 257 267 274 394 456 458 474 487 513 610 730 735 750 782 814 816 822 826 842 847 855 1309 1325 1332 1345 1360 1581 1582 1584 1585 1587 1592 1596 1598 1603 1610 1624 3431 3433 3434 3436 3437 3530 3534 3537 3537 3538 3538 3538 3539 3540 3542 3722 3792", "B3LYP-D4_atoms_Å": "Rh 0.000 0.000 0.000; N -0.802 1.363 1.358; H -0.088 1.939 1.816; H -1.309 0.876 2.105; H -1.466 2.014 0.927; N 0.786 -1.389 -1.337; H 0.532 -2.339 -1.050; H 0.436 -1.265 -2.293; H 1.809 -1.361 -1.398; N 1.782 -0.011 1.085; H 1.735 -0.640 1.893; H 2.587 -0.312 0.527; H 2.017 0.917 1.453; N 0.715 1.524 -1.153; H 0.487 1.390 -2.145; H 0.327 2.435 -0.885; H 1.735 1.611 -1.098; N -1.783 0.014 -1.080; H -2.395 -0.756 -0.791; H -2.319 0.878 -0.958; H -1.634 -0.094 -2.088; O -0.768 -1.634 1.109; H -1.633 -1.481 1.527; H -0.199 -1.986 1.815", "its_clusters_with_outer_waters": [{"hydrogen_bonds_given_to_the_outer_waters": 12, "hydrogen_bonds_taken_from_them": 0, "ωB97M-V_charge_on_them_e": 0.5, "B3LYP-D4_bonds_to_the_centre_Å": {"NH₃": [2.05, 2.078, 2.085, 2.087, 2.089], "H₂O": [2.097]}, "ωB97M-V_chemical_potential_less_that_with_no_outer_waters_kJ_per_mol": -20.8}], "the_first_cluster's_B3LYP-D4_atoms_Å": "Rh 0.000 0.000 0.000; N -1.250 1.195 1.153; H -0.871 1.333 2.096; H -2.168 0.761 1.272; H -1.406 2.118 0.729; N 1.237 -1.220 -1.161; H 0.858 -2.168 -1.221; H 1.337 -0.881 -2.122; H 2.183 -1.305 -0.779; N 1.569 0.300 1.343; H 2.012 -0.594 1.578; H 2.298 0.923 0.974; H 1.228 0.690 2.230; N 0.593 1.625 -1.099; H 0.498 1.448 -2.109; H 0.020 2.453 -0.891; H 1.576 1.868 -0.914; N -1.605 -0.346 -1.285; H -2.344 -0.848 -0.786; H -2.022 0.516 -1.659; H -1.343 -0.917 -2.098; O -0.588 -1.721 1.044; H -1.360 -1.584 1.666; H 0.160 -2.102 1.582; O 0.024 0.929 3.943; H 0.229 0.027 4.296; H 0.457 1.549 4.547; O -0.658 -1.655 -3.842; H -1.286 -1.966 -4.512; H 0.085 -2.278 -3.886; O -2.732 0.772 4.195; H -3.132 1.569 3.815; H -1.759 0.936 4.167; O -2.726 -1.434 2.582; H -2.805 -0.597 3.105; H -3.454 -1.426 1.917; O 0.480 -1.644 4.780; H 0.914 -1.776 5.636; H -0.374 -2.153 4.822; O -0.056 1.036 -3.945; H 0.349 1.303 -4.783; H -0.221 0.066 -4.017; O -2.301 2.183 -2.867; H -2.986 2.399 -3.516; H -1.527 1.851 -3.384; O -1.880 -2.970 4.685; H -2.283 -2.552 3.886; H -1.771 -3.906 4.457; O 3.428 2.063 -0.230; H 4.170 1.659 -0.706; H 3.750 2.939 0.035; O 1.518 -2.566 2.446; H 1.248 -2.305 3.362; H 1.671 -3.522 2.480; O -1.691 3.582 -0.604; H -1.527 4.523 -0.765; H -1.963 3.203 -1.475; O -4.619 -1.407 0.573; H -4.388 -2.022 -0.140; H -4.688 -0.543 0.136"}], "run_times": ["a search by a learned potential (OrbMol-v2, with a cheap continuum), with single points and forces by B3LYP-D4 in C-PCM water in PySCF, 2 runs (23 to 27 atoms): 179 to 230 s each on 16 vCPUs (AMD EPYC, Intel Xeon).", "relaxation of the likeliest forms by B3LYP-D4 in C-PCM water, in PySCF, 2 runs (23 to 27 atoms): 830 to 1,565 s each on 8 vCPUs (AMD EPYC, Intel Xeon).", "a search by a learned potential (OrbMol-v2, with a cheap continuum), with single points by B3LYP-D4 in C-PCM water in PySCF, 2 runs (3 to 4 atoms): 18 to 19 s each on 8 vCPUs (AMD EPYC, Intel Xeon).", "relaxation of the likeliest forms by B3LYP-D4 in C-PCM water, in PySCF, 2 runs (3 to 4 atoms): 17 to 23 s each on 4 vCPUs (AMD EPYC).", "vibrations by B3LYP-D4 in C-PCM water, in PySCF, 2 runs (3 to 4 atoms): 5 to 7 s each on 4 vCPUs (AMD EPYC).", "def2-TZVPD single points in PySCF, in four functionals in SMD water, and in ωB97M-V also in C-PCM and a vacuum, 8 runs (3 to 24 atoms): 11 to 576 s each on 4 vCPUs (AMD EPYC).", "vibrations by B3LYP-D4 in C-PCM water, in PySCF, 2 runs (23 to 24 atoms): 568 to 609 s each on 16 vCPUs (AMD EPYC).", "a search of outer waters by a learned potential (OrbMol-v2, with a cheap continuum), 5 runs (40 to 60 atoms): 514 to 1,235 s each on 32 vCPUs (AMD EPYC).", "relaxation with outer waters by B3LYP-D4 in C-PCM water, in PySCF, 5 runs (40 to 60 atoms): 252 to 1,666 s each on 16 vCPUs (AMD EPYC).", "vibrations with outer waters by B3LYP-D4 in C-PCM water, in PySCF, 8 runs (40 to 60 atoms): 763 to 2,236 s each on 32 vCPUs (AMD EPYC, Intel Xeon).", "def2-TZVPD single points in PySCF, in three functionals in SMD water, 2 runs (59 to 60 atoms): 1,342 to 1,492 s each on 16 vCPUs (AMD EPYC, Intel Xeon).", "def2-TZVPD single points in PySCF, in three functionals in SMD water, 3 runs (40 atoms): 663 to 699 s each on 8 vCPUs (AMD EPYC)."]}